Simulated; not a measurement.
{"formula": "Sr2Zn6Sn3", "space_group": "P-62m", "property": "electric field gradients and quadrupole couplings", "method": {"name": "r²SCAN", "program": "dft", "known_error": "In our tests on 74 crystals, 83 quadrupole couplings of various elements lay typically 10% from the measured ones, and within 25% four times in five, though small ones can be far off."}, "notes": ["The gradients are for atoms at rest. Vzz is the tensor's principal value of largest size. A coupling is the size of eQVzz/h, for the isotope's tabulated quadrupole moment Q (Stone, IAEA, INDC(NDS)-0833, 2021). A site's number counts its element's sites in the structure's order.", "Spin–orbit coupling is left out, which can move the gradients at and beside Sn. In our tests it moved some heavy elements' by next to nothing, and Bi's in Bi₂Se₃ by over half."], "caution": "Some of these results are doubtful; see the notes after them.", "values": {"sites": {"Sr": {"Vzz_1e21_V_per_m2": -0.12, "asymmetry": 0.0, "isotope": "87Sr", "quadrupole_coupling_size_MHz": 0.865, "highest_NQR_line_MHz": 0.144}, "Zn1": {"Vzz_1e21_V_per_m2": -4.58, "asymmetry": 0.48, "Vzz_axis": "at right angles to c", "isotope": "67Zn", "quadrupole_coupling_size_MHz": 13.5, "highest_NQR_line_MHz": 3.89}, "Zn2": {"Vzz_1e21_V_per_m2": -4.09, "asymmetry": 0.9, "Vzz_axis": "at right angles to c", "isotope": "67Zn", "quadrupole_coupling_size_MHz": 12.1, "highest_NQR_line_MHz": 3.25}, "Sn": {"Vzz_1e21_V_per_m2": -5.36, "asymmetry": 0.25}}}, "structure": {"cell": {"a": 8.069, "c": 4.485}, "sites": [["Sr", "2c", "1/3", "2/3", 0], ["Zn", "3f", 0.1779, 0, 0], ["Zn", "3g", 0.7016, 0, 0.5], ["Sn", "3g", 0.3614, 0, 0.5]], "relaxed_in": "r²SCAN", "starting_structure": "a calculated one from the Alexandria database"}, "ground_state": {"method": "r²SCAN", "program": "dft", "energy_above_hull_meV_per_atom": 59, "magnetic_order": "none"}, "notes_on_the_results": {"notes": ["At Sr and Sn, a coarser mesh of k-points may change the gradient by up to a quarter, or by 0.04 × 10²¹ V/m² where it is small.", "Where the asymmetry is near 1, Vzz's sign and axis say little."]}, "run_times": {"this_property": ["r²SCAN single point with electric field gradients (11 atoms, 896 k-points): 20 s on 16 vCPUs (Intel Xeon).", "r²SCAN single point with electric field gradients (11 atoms, 396 k-points): 52 s on 4 vCPUs (Intel Xeon).", "Together these used 8.8 vCPU-minutes."]}}